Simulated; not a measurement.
{"formula": "MgMnB4", "space_group": "Pbam", "property": "altermagnetism and spin splitting", "method": {"name": "r²SCAN", "program": "dft", "known_error": "Its classing of a given order agreed with a second analysis for all 137 antiferromagnets in our tests, so it is as sure as the calculated order and structure."}, "notes": ["In the calculated order, spins are opposed in all of the Mn–Mn pairs at 2.47 Å and in none at 3.20 Å. The real crystal's pattern can be another.", "The remaining notes are on the crystal's structure and ground state.", "r²SCAN can give a metal moments that are too large, or that the real one lacks, and can choose the wrong order."], "structure": {"cell": {"a": 5.82, "b": 11.186, "c": 3.203}, "sites": [["Mg", "4g", 0.1241, 0.1513, 0], ["Mn", "4g", 0.133, 0.4138, 0], ["B", "4h", 0.021, 0.6946, 0.5], ["B", "4h", 0.1156, 0.5493, 0.5], ["B", "4h", 0.1338, 0.9697, 0.5], ["B", "4h", 0.21, 0.8147, 0.5]], "relaxed_in": "r²SCAN", "starting_structure": "a calculated one from the Open Quantum Materials Database"}, "values": {"is_altermagnet": false, "largest_spin_moment_within_a_sphere_μB": 1.71, "best_other_order_less_best_altermagnet_meV_per_magnetic_atom": -20}, "ground_state": {"method": "r²SCAN", "program": "dft", "energy_above_hull_meV_per_atom": 0, "magnetic_order": "antiferromagnetic"}, "notes_on_the_results": {"notes": ["It isn't an altermagnet, since an inversion takes one spin's atoms to the other's, which makes the two spins' bands the same at every k-point. Of the orders that were searched, the best altermagnet lies 20 meV per Mn higher. That compares the best order of each sort on the structure and k-points of the search's rougher runs, and so leaves out what each gains by relaxing."]}}